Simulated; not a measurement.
{"formula": "Bi2W2O9", "space_group": "Pbcn", "property": "spin–orbit splittings at the band edges", "method": {"name": "r²SCAN with spin–orbit coupling", "program": "dft", "known_error": "In our tests on 11 semiconductors with no atom heavier than tellurium, r²SCAN's split-off energies were typically 5% under the measured ones (in Carrier and Wei, arXiv:cond-mat/0403409), while its gaps are usually too narrow, and its spin splittings have had only one test against measurement (Sakano et al., arXiv:1205.3005)."}, "notes": ["The bands, and so the gap, were made self-consistent with spin–orbit coupling, with no atom moved.", "The crystal has an inversion, which with time reversal keeps every level twofold, so no band's spins are split.", "Coordinates of k are in the reciprocal axes of the conventional cell."], "values": {"r²SCAN_gap_without_the_coupling_eV": 2.82, "r²SCAN_gap_with_the_coupling_eV": 2.72, "valence_top_at": "near k = (0, 0, 0.21)", "conduction_bottom_at": "near k = (0.5, 0.17, 0)", "valence_spin_splitting_meV": 0, "valence_spin_splitting_coefficient_α_eV_Å": 0, "conduction_spin_splitting_meV": 0, "conduction_spin_splitting_coefficient_α_eV_Å": 0}, "measured": ["Measured on Bi2W2O9 (aurivillius-like): band gap 3.0 eV."], "structure": {"cell": {"a": 23.836, "b": 5.436, "c": 5.458}, "sites": [["Bi", "8d", 0.1963, 0.2282, 0.1342], ["W", "8d", 0.0764, 0.2543, 0.6666], ["O", "4c", 0, 0.6911, 0.25], ["O", "8d", 0.0655, 0.0424, 0.4254], ["O", "8d", 0.0879, 0.4694, 0.9937], ["O", "8d", 0.1515, 0.1809, 0.7268], ["O", "8d", 0.2498, 0.012, 0.4141]], "relaxed_in": "r²SCAN", "starting_structure": "a measured one from the Crystallography Open Database"}, "ground_state": {"method": "r²SCAN", "program": "dft", "energy_above_hull_meV_per_atom": 0, "magnetic_order": "none"}, "notes_on_the_results": {"notes": ["Without the coupling, neither edge is a threefold level that lies clear of the other bands, so no split-off energy is given.", "The remaining notes are on the crystal's structure and ground state.", "The crystal's relaxation began in space group Pna2_1 with 52 atoms in the primitive cell, and ended within 0.03 Å of the higher symmetry of space group Pbcn.", "Without spin–orbit coupling, a wide gap in r²SCAN of an oxide of Bi is typically within about 10% of the measured edge of absorption."]}, "run_times": {"this_property": ["r²SCAN+SOC single point with band energies (52 atoms, 18 k-points, with a search for the band edges over many further k-points): 1.9 min on 16 vCPUs (AMD EPYC)."]}}